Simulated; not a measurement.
{"formula": "HfRu4Ga3", "space_group": "Pmmm", "property": "optical response and colour of a metal", "method": {"name": "r²SCAN", "program": "dft", "known_error": "In our tests on 21 metals, its reflectance near 633 nm missed the measured one by 4 percentage points in the median, but by 19 to 28 in copper, TiN and AuAl₂, and in an earlier test by 38 in VN."}, "notes": ["The spectrum is that of independent particles, without local fields or spin–orbit coupling. The free electrons' damping isn't calculated, but taken as 0.1 eV. The transitions between bands are smeared by 0.1 eV, and their lifetimes, which would smooth peaks and dips, are left out.", "A reflectance is a flat surface's at normal incidence, and the colour is that of its mirror reflection in daylight. They and ε are means over polarisations. The film is free-standing and has that mean ε, and the sunlight is AM1.5G. The sphere is far smaller than the wavelength, and a value for a range is a mean over photon energy. The dip is the lowest clear local minimum from 390 to 750 nm, and its place is only rough.", "The lowest plasmon is taken as the first energy at which ε₁ rises through zero with an ε₂ under 2, or under 5 if that zero is sharp. The strongest peak of energy loss can lie far higher. Over 8 eV ε₁ often grazes zero, so the plasmon can be many eV wide, and another zero could have counted. Its energy hasn't been tested against measurement."], "values": {"unscreened_plasma_energy_of_free_electrons_eV": 4.91, "least_unscreened_plasma_energy_over_polarisations_eV": 3.87, "polarisation_of_plasmon_and_onset": "along a", "lowest_plasmon_eV": 19.46, "interband_onset_eV": null, "reflectance_percent": {"450 nm": 44, "550 nm": 41, "633 nm": 36, "650 nm": 35}, "permittivity_at_633_nm": {"ε1": 7.3, "ε2": 10}, "dip_in_reflectance": {"wavelength_nm": 690, "reflectance_percent": 34}, "interband_ε2": {"0.5 eV": 40, "0.75 eV": 30, "1 eV": 20, "1.25 eV": 16, "1.5 eV": 12, "2 eV": 10, "3 eV": 16, "5 eV": 11}, "colour_CIELAB": {"L*": 70, "a*": -3, "b*": -5, "C*": 5}, "sunlight_absorbed_by_an_opaque_piece_percent": 47, "daylight_through_a_10_nm_film_percent": 33, "width_of_hyperbolic_range_eV": 0.0, "absorption_of_a_small_sphere_in_water_um2_per_um3": {"400 to 700 nm": 11, "700 to 1350 nm": 9.5}, "mean_interband_ε2_from_800_to_2500_nm": 22}, "structure": {"cell": {"a": 3.124, "b": 4.295, "c": 8.537}, "sites": [["Hf", "1a", 0, 0, 0], ["Ru", "1f", 0.5, 0.5, 0], ["Ru", "1h", 0.5, 0.5, 0.5], ["Ru", "2s", 0.5, 0, 0.2609], ["Ga", "1c", 0, 0, 0.5], ["Ga", "2r", 0, 0.5, 0.2516]], "relaxed_in": "r²SCAN", "starting_structure": "a calculated one from the Alexandria database"}, "ground_state": {"method": "r²SCAN", "program": "dft", "energy_above_hull_meV_per_atom": 34, "magnetic_order": "none"}, "notes_on_the_results": {"notes": ["The free electrons' plasma energy is 4.91 eV (6.1 along a, 4.4 along b and 3.9 along c). The plasmon is given for light polarised along a, where the crystal conducts best. That polarisation's ε₁ first rises through zero at 1.62 eV, but with an ε₂ of 6.1 that is too damped to count as a plasmon. The lowest zero that is sharp, or has little loss, is the plasmon at 19.46 eV.", "Up to 8 eV, the mean ε₂ of the transitions between bands has a local peak of 17 at 3.4 eV. For light polarised along a, the ε₂ of the transitions between bands is already over 1 at 0.3 eV, the lowest energy that is looked at, so no onset is given. A clear window, in which it stays under 1 just above the plasmon, is looked for only where the plasmon lies under 5 eV.", "At 633 nm, depending on the polarisation, it reflects 31% along a, 39% along b and 38% along c, a contrast of 8 points.", "Between 0.5 and 5 eV, a small sphere of it in water absorbs with its most prominent peak at 1.56 eV, where its cross-section for each volume is 17 μm² per μm³ and ε is −1.8 + 5.9i for the polarisation that absorbs most. By 5 eV that cross-section has risen further, to 44. The sphere's plasmon needs ε₁ near −3.5 and a small ε₂.", "From 4.27 eV to 5.50 eV, ε₁ is negative for one polarisation and positive for another, and that is the widest of several such stretches. But to count as hyperbolic it has to be larger in size than ε₂ in both, and no such range is 0.05 eV wide. Within that stretch it comes nearest at 4.46 eV, where ε is −1.0 + 13i along a, 0.43 + 14i along b and 0.99 + 12i along c."]}, "run_times": {"this_property": ["r²SCAN single point with independent-particle optics (8 atoms, 512 k-points, 127 bands, k·p interpolation between the k-points): 2.1 min on 4 vCPUs (AMD EPYC)."]}}